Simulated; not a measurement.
{"fragment": "C2", "formula": "C2", "covered_by": "O*, 8 in the cell, or 7.9 a nm²", "face": "Rh(111)", "about": "Part of a network of reactions for the thermal atomic layer deposition of Rh on itself. The slab was cut from the crystal at rev-vdW-DF2's lattice (a = 3.811 Å), and is 6.6 Å thick, with its lowest 50% of atoms held. In rev-vdW-DF2's tests of this slab with Cl, CO and an adatom, a finer k-mesh than the energies' moved an energy of adsorption by up to 0.01 eV (0.6%), a wider cell (where the site was the same) by 0.04 eV (2.1%), and more held layers by 0.06 eV (3.0%), where the percentages are of those energies' mean size. The clean slab has no moment in rev-vdW-DF2, but r²SCAN+rVV10 has a magnetic state that is 3 meV an atom lower, which isn't used.", "method": "Plane-wave PAW DFT in our DFT code. rev-vdW-DF2 made the structures and vibrations, from starts that learned potentials proposed, and r²SCAN+rVV10, optB88-vdW and RPBE are single points on those structures. optB88-vdW is close kin to rev-vdW-DF2, so their agreement shows little. RPBE has no dispersion, so it binds large fragments too weakly, to the slab and to each other. A star marks what is adsorbed. Energies are electronic, with no zero-point energy unless they say so. PET-MAD ran with D3 dispersion. The slab is Rh64, with its lowest 32 atoms held, in a cell of 1.01 nm² by 20 Å, with a dipole correction. Its k-mesh is 2×2 shifted for structures and 3×3 shifted for energies, which are extrapolated from a Gaussian smearing of 0.2 eV. Each energy had a search for lower electronic states. rev-vdW-DF2's also tested for a magnet, and the other methods have spin only where it found one. In a bond or a structure the slab's atoms are marked (s) and the layer's (l), and z is from the slab's highest atom under the layer alone. Atoms count as bonded within 1.22 times the sum of their covalent radii plus 0.1 Å, and hollows of different stacking aren't told apart. Wavenumbers are with the slab held still, so by the reduced mass the stretch of a bond to one of its atoms is too low, by up to about half where that atom is much the lighter. The layer is held still too, so the stretch of a heavy atom's bond to one of its light atoms can be several times too low. The layer's copies are spectators, and whatever the equation names is added to them. Every structure has that same count, which stay whole on the slab but are arranged anew, and its energy is taken against the layer alone, as its own search arranged it, which needn't be the lowest way. What is added can squeeze the spectators into the rest of a small cell, which can cost more than on a wide face at this coverage. Only a metal atom that is added, bare or in a complex, may bond to spectators, and not if one of its ligands is their like. Any other bond to one counts as another species, and so as another step. Whether such a layer would form, or last at a process's temperature, isn't tested here.", "the_layer_alone_in_rev-vdW-DF2": {"copies_by_their_bonds": {"O to 3 Rh": 8}}, "known_errors": ["Against 9 binding energies of H, O and small molecules on Ru, Rh and Ir, derived from measurements, the mean absolute error was 0.33 eV (29% of the mean size) in rev-vdW-DF2, 0.49 (43%) in r²SCAN+rVV10, 0.33 (29%) in optB88-vdW and 0.29 (25%) in RPBE. In rev-vdW-DF2, all of them were too strong. RPBE's error is mostly that of NH₃ and two alkanes, which it binds too weakly or not at all. In rev-vdW-DF2, 7 differences between them of over 0.2 eV (0.61 on average) were 25% off, and 100% had the right sign. So rev-vdW-DF2 missed our pass mark (0.2 eV and 25%, with differences under 50% off and 85% right in sign). Trends between faces are barely tested. No measured case had a halogen, a precursor or a large ligand, or was on Mo or a compound.", "No measured case had B, Si, P, a bare cluster or a C–C scission, and the error in an energy of formation grows with each atom.", "That check is of clean faces. Among spectators only two values were checked, water's binding among O on Ru and CO's barrier to burning among O on Rh (with 0.44 of a layer, against the measured 0.5), and the mean absolute error was 0.18 eV (20% of the mean size) in rev-vdW-DF2, 0.33 (37%) in r²SCAN+rVV10, 0.18 (21%) in optB88-vdW and 0.27 (30%) in RPBE. These are too few for a pass.", "A lower arrangement may exist. A fragment that is no step's reactant has seldom had such a start.", "Of 161 random states and tops on covered faces, a search twice as long from another seed found one lower by over 0.1 eV for 29 (18%), by 1.12 eV at most, and only a higher one for 25. It found one for 1 of the 2 that had none.", "In 14 random cases with no spin in the narrower cells, VASP's r²SCAN+rVV10 gave the saddles' heights over their two ends within 0.008 eV of this program's on average (1.0% of their mean size), and 0.04 eV at worst."], "search": "The learned potential PET-MAD relaxed 56 starts, and then 32 changes to the lowest. Some were set aside, as a spectator rose out of contact with the slab (4 starts); two spectators came within bonding distance (1 start). Another learned potential relaxed the lowest again. DFT relaxed 4 of the proposed structures.", "reaction": "2 CH4(g) → C2* + 4 H2(g)", "its_energy_eV": {"covered": {"rev-vdW-DF2": 5.37, "r²SCAN+rVV10": 5.53, "optB88-vdW": 5.47, "RPBE": 6.07, "range": "0.70 eV, 12% of their mean size (0.16 eV without RPBE)", "signs": "agree"}, "clean": {"rev-vdW-DF2": 3.52, "r²SCAN+rVV10": 3.7, "optB88-vdW": 3.63, "RPBE": 4.17}}, "rise_from_the_clean_face_eV": {"rev-vdW-DF2": 1.85, "r²SCAN+rVV10": 1.83, "optB88-vdW": 1.84, "RPBE": 1.9, "range": "0.07 eV, 4% of their mean size (0.02 eV without RPBE)", "signs": "agree"}, "in_rev-vdW-DF2": {"bonded": "C to 3 Rh (×2)", "bonded_on_the_clean_face": "C to 3 Rh (×2)", "bonds_to_the_slab_Å": {"C1–Rh(s)": [2.01, 2.07, 2.14], "C2–Rh(s)": [1.99, 2.1, 2.13]}, "own_bonds_Å": {"C1–C2": 1.36}, "bader_charge_e": -0.59, "bader_charges_e": {"C1": -0.3, "C2": -0.3}, "work_function_eV": {"the_layer_alone": 6.42, "with_it": 6.39}, "wavenumbers_cm-1": "285 330 387 435 455 1320", "to_the_nearest_spectators_Å": ["C1–O(l) 2.86", "C2–O(l) 3.90", "C2–O(l) 3.98"], "structure_Å": "C1 0.00 0.00 1.31; C2 1.14 -0.73 1.25; Rh(s) -0.20 -1.57 -0.13; Rh(s) -1.46 0.81 0.20; Rh(s) 1.17 0.85 -0.17; Rh(s) 2.45 -1.52 -0.01; O(l) -2.85 -0.18 1.24; O(l) 3.67 2.24 1.25; O(l) -0.21 -4.47 1.25"}, "run_times": ["a search for a fragment's layers with the learned potential PET-MAD (84 atoms): 712 s on 16 vCPUs (AMD EPYC).", "anneals by molecular dynamics, and relaxations with a learned potential, and not DFT (72 atoms): 113 s on one shared H100.", "relaxations with a learned potential, and not DFT, 2 runs (72 to 74 atoms): 1 s each on one shared H100.", "rev-vdW-DF2 relaxation of a slab in our DFT code, 9 runs (72 to 74 atoms): 29 to 91 s each on 16 vCPUs (AMD EPYC, Intel Xeon).", "rev-vdW-DF2 single point on a slab in our DFT code, with a search for lower electronic states, 4 runs (72 to 74 atoms): 21 to 372 s each on 16 vCPUs (AMD EPYC, Intel Xeon).", "a search for a fragment's poses with the learned potential PET-MAD (66 atoms): 65 s on 16 vCPUs (AMD EPYC).", "a search for a fragment's poses among spectators with the learned potential PET-MAD (74 atoms): 121 s on 16 vCPUs (AMD EPYC).", "r²SCAN+rVV10 single point on a slab in our DFT code, with a search for lower electronic states, 2 runs (72 to 74 atoms): 101 to 243 s each on 16 vCPUs (AMD EPYC, Intel Xeon).", "optB88-vdW single point on a slab in our DFT code, with a search for lower electronic states, 2 runs (72 to 74 atoms): 34 to 65 s each on 16 vCPUs (AMD EPYC).", "RPBE single point on a slab in our DFT code, with a search for lower electronic states, 2 runs (72 to 74 atoms): 28 to 29 s each on 16 vCPUs (AMD EPYC).", "rev-vdW-DF2 force constants of an adsorbate by finite differences in our DFT code (74 atoms): 145 s on 16 vCPUs (AMD EPYC)."]}